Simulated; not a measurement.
{"step": "Ru(PhEt)(chd)* + O* → Ru(chd)* + cyclo[C(CH2CH3)CH(O)CHCHCHCH]*", "abbreviations": {"PhEt": "ethylbenzene, C8H10", "chd": "1,3-cyclohexadiene, C6H8"}, "face": "Ru(10-11)", "about": "Part of a network of reactions for the thermal atomic layer deposition of Ru on itself. The slab was cut from the crystal at rev-vdW-DF2's lattice (a = 2.711, c = 4.276 Å), and is 6.5 Å thick, with its lowest 50% of atoms held. In rev-vdW-DF2 its surface energy is 10% above that of the lowest face that was tried, (0001). In rev-vdW-DF2's tests of this slab with Cl, CO and an adatom, a finer k-mesh than the energies' moved an energy of adsorption by up to 0.02 eV (1.0%), a wider cell (where the site was the same) by 0.008 eV (0.4%), and more held layers by 0.09 eV (4.8%), where the percentages are of those energies' mean size.", "method": "Plane-wave PAW DFT in our DFT code. rev-vdW-DF2 made the structures and vibrations, from starts that learned potentials proposed, and r²SCAN+rVV10, optB88-vdW and RPBE are single points on those structures. optB88-vdW is close kin to rev-vdW-DF2, so their agreement shows little, and RPBE has no dispersion, so it binds large fragments too weakly. A star marks what is adsorbed. Each fragment is alone in its cell on a clean face, where a film that grows is crowded and rough. Energies are electronic, with no zero-point energy unless they say so. The slab is Ru96, with its lowest 48 atoms held, in a cell of 1.59 nm² by 27.5 Å, with a dipole correction. Its k-mesh is 2×2 shifted for structures and 2×2 shifted for energies, which are extrapolated from a Gaussian smearing of 0.2 eV. Each energy had a search for lower electronic states. rev-vdW-DF2's also tested for a magnet, and the other methods have spin only where it found one. Wavenumbers are with the slab held still, so by the reduced mass the stretch of a bond to one of its atoms is too low, by up to about half where that atom is much the lighter. Reactants and products are each at their lowest found, and apart, from runs that aren't among those timed here. For a metal complex that any cycle doses, a whole silane, H2, O2, O3 and N2O, that is only among the forms in which it lands from the gas. Atoms count as bonded within 1.22 times the sum of their covalent radii plus 0.1 Å, and hollows of different stacking aren't told apart.", "search": "The learned potential PET-MAD began 64 scans, and refined the lowest. Another learned potential climbed from 32 copies of the lowest tops. DFT tried 4 of the lowest paths, and a lower one may exist. Moves between sites and conformers are taken to be faster than the step. One calculator jumped between all these structures, which is the likely cause of any warning on its trajectory's energy.", "known_errors": ["Against 15 barriers of small molecules on Ru, Rh, Ir and NiAl, derived from measurements (three are those of functionals that match molecular beams, one of them RPBE), the mean absolute error was 0.41 eV (46% of the mean size) in rev-vdW-DF2, 0.50 (55%) in r²SCAN+rVV10, 0.35 (39%) in optB88-vdW and 0.16 (18%) in RPBE. On average rev-vdW-DF2 put the 7 from the gas 0.56 eV (77%) too low, the 5 splittings on the surface 0.29 eV (31%) too low and the 3 recombinations 0.28 eV (22%) too high. In rev-vdW-DF2, 29 differences between them of over 0.2 eV (0.87 on average) were 58% off, and 86% had the right sign. So rev-vdW-DF2 missed our pass mark (0.2 eV and 25%, with differences under 50% off and 85% right in sign). RPBE met it. Trends between faces are barely tested. No measured case had a halogen, a precursor or a large ligand, or was on Mo or a silicide.", "In all 26 whole reactions that were checked against tabulated enthalpies (of metal halides, carbonyls and RuO₄), all four methods put the way from the gaseous precursor to the film too far uphill, by a mean 1.6 to 1.9 eV a molecule (47% to 57% of the mean size). Their spread doesn't show this error, and how it's shared among the steps is unknown.", "A random 162 steps were searched again on PET-MAD alone, about three times as hard and from another seed. In rev-vdW-DF2 its top was over 0.1 eV lower (about 14% of a typical barrier) in 24, and that much higher in 11. Only 10 of the lower ones were converged saddles that lead to the products, and those were at most 0.5 eV lower.", "As a test of the program alone, VASP made r²SCAN+rVV10 single points on the same structures for 1099 steps of smaller fragments without spin. Its barriers differed from our DFT code's by a mean 0.004 eV (0.6% of their mean size), and by at most 0.03."], "outcome": "On the lowest proposed path DFT couldn't converge this step's saddle, so the barrier is only an estimate, which may be too high or too low. The top is no stationary point: DFT relaxed it with its reacting coordinates held where PET-MAD's path was highest, and with springs on any other bond within the adsorbate that was about to part. Its distances from the slab were held too, as a first relaxation slid away from that point or was otherwise unsound. ", "reaction_energy_eV": {"rev-vdW-DF2": -1.91, "r²SCAN+rVV10": -2.16, "optB88-vdW": -1.85, "RPBE": -0.81, "range": "1.35 eV, 80% of their mean size (0.31 eV without RPBE)", "signs": "agree"}, "in_rev-vdW-DF2": {"apart": {"Ru(PhEt)(chd)*": "C to 1 Ru (×5)", "O*": "O to 3 Ru", "Ru(chd)*": "Ru to 5 Ru; C to 1 Ru (×3)", "cyclo[C(CH2CH3)CH(O)CHCHCHCH]*": "C to 1 Ru (×5); O to 2 Ru"}, "at_the_top": {"bonds_to_the_slab_Å": {"C9–Ru(s)": [2.21], "C10–Ru(s)": [2.23], "C12–Ru(s)": [2.23], "C16–Ru(s)": [2.19], "C18–Ru(s)": [2.27], "O34–Ru(s)": [1.9, 1.94]}, "own_bonds_Å": {"C2–C6": 1.52, "C6–C9": 1.52, "C9–C10": 1.44, "Ru1–C12": 2.48, "C10–C12": 1.46, "Ru1–C14": 2.5, "C12–C14": 1.44, "C14–C16": 1.45, "C9–C18": 1.47, "C16–C18": 1.43, "Ru1–C20": 2.1, "Ru1–C22": 2.11, "C20–C22": 1.43, "Ru1–C24": 2.09, "C22–C24": 1.45, "C24–C26": 1.52, "C26–C29": 1.54, "Ru1–C32": 2.08, "C20–C32": 1.46, "C29–C32": 1.52}, "bader_charge_e": -1.0, "bader_charges_e": {"Ru1": 0.48, "C2": 0.02, "C6": 0.05, "C9": -0.09, "C10": -0.14, "C12": -0.23, "C14": -0.2, "C16": -0.12, "C18": -0.11, "C20": -0.11, "C22": -0.11, "C24": -0.08, "C26": 0.05, "C29": 0.05, "C32": -0.07, "O34": -0.85}, "work_function_eV": {"clean": 5.2, "with_it": 4.16}, "d_band_centre_of_the_bonded_atoms_when_clean_eV": -1.37, "moment_of_the_cell_μB": 0.42, "largest_move_of_a_slab_atom_Å": 0.18}}, "notes": ["Ru(PhEt)(chd)* is taken as it lands from the gas, with no full bond from its Ru to the slab. A form with one may be much lower, and may be the one in which it lands on another face.", "Whatever has over nine atoms other than H is in a wider cell than the rest. Each energy is taken against its own cell's clean slab."], "doubts": ["Some of these results are doubtful; see the notes after them."], "notes_on_the_results": {"doubts": ["Ru(chd)* has a ring that lies on the slab, and holds its Ru by only one carbon, so it's well on the way to splitting."]}, "run_times": ["a search for a fragment's poses with the learned potential PET-MAD (129 atoms): 984 s on 16 vCPUs (AMD EPYC).", "a search for a step's saddles with the learned potential PET-MAD (130 atoms): 9,058 s on 16 vCPUs (Intel Xeon).", "rev-vdW-DF2 search for a saddle and its ends in our DFT code, with the learned potential PET-MAD choosing the steps (130 atoms): 37,581 s on 16 vCPUs (Intel Xeon).", "rev-vdW-DF2 relaxation of a slab in our DFT code (96 atoms): 107 s on 16 vCPUs (Intel Xeon).", "rev-vdW-DF2 single point on a slab in our DFT code, with a search for lower electronic states, 3 runs (96 to 130 atoms): 41 to 930 s each on 16 vCPUs (AMD EPYC, Intel Xeon).", "r²SCAN+rVV10 single point on a slab in our DFT code, with a search for lower electronic states, 2 runs (96 to 130 atoms): 284 to 9,055 s each on 16 vCPUs (AMD EPYC, Intel Xeon).", "optB88-vdW single point on a slab in our DFT code, with a search for lower electronic states, 2 runs (96 to 130 atoms): 58 to 520 s each on 16 vCPUs (AMD EPYC).", "RPBE single point on a slab in our DFT code, with a search for lower electronic states, 2 runs (96 to 130 atoms): 48 to 429 s each on 16 vCPUs (AMD EPYC).", "searches for saddles and their ends with a learned potential, and not DFT (130 atoms): 60 s on one shared H100.", "rev-vdW-DF2 relaxation of a held top in our DFT code, with the learned potential PET-MAD choosing the steps (130 atoms): 692 s on 16 vCPUs (Intel Xeon).", "rev-vdW-DF2 force constants of an adsorbate by finite differences in our DFT code, 6 runs (130 atoms): 2,335 to 6,138 s each on 16 vCPUs (AMD EPYC, Intel Xeon)."]}